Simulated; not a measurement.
{"material": "amorphous Lu₀.₈Al₀.₂O₁.₅ on GaN", "family": "amorphous insulators on GaN and silicon carbide", "design": {"channel": "GaN", "host": "Lu", "guest": "Al", "share": 0.2, "nitrogen": 0}, "what": "one periodic stack of amorphous Lu₀.₈Al₀.₂O₁.₅ and GaN(0001), with two interfaces", "formula": "Al9Ga120Lu35H18N120O75", "method": "Quenched from the melt with the learned potential PET-MAD, and partly relaxed in r²SCAN with the channel's inner planes held. The barriers use this stack's line-up, HSE06 edges for the channel, and dielectric-dependent PBE0 edges for the vibrating glass. The channel is two mirrored halves, whose backs are capped with hydrogen and face each other across a gap.", "check_against_measurements": {"summary": "Barriers for holes were compared with 18 photoemission values from three groups, mostly of simple oxides on GaN. A change of insulator within one group's values was 0.63 eV off, against 1.03 eV for predicting no change, but among the metal oxides alone it was hardly better than predicting no change. Barriers for electrons failed the same check (1.6 eV off, no better than no change), and oxynitrides, the interface's own dipole and the other properties are unchecked.", "properties": {"barrier for holes": {"bar": "missed, with an error in a change of 0.63 eV, where 0.5 was allowed and predicting no change gives 1.03", "least_change_taken_as_resolved": "0.65 eV"}}, "failed": {"barrier for electrons": "an error in a change of 1.63 eV, against a bar of 0.50 and 1.60 for predicting no change"}}, "known_limit": "Against 12 measured cases on GaN and SiC, ten of this method's conduction edges were within about 0.8 eV, as often high as low. MgO's was about 3 eV too low, and that of an oxide of Al and Ti 1.5 eV too high. So a change in the barrier for electrons between insulators was no better than predicting none.", "caveats": ["By our own rule, a cell is partly crystallised if its cations' strongest Bragg peak is over half a perfect crystal's. Glassy ones have 0.15 to 0.4 of it, and some lie between.", "The hybrid's gaps of these glasses can miss those of real films by about 2 eV either way. Silica's is 9.9 eV against a measured 8.9 (Afanas'ev and Stesmans, 2000), and MgO's barriers on GaN are 2.3 eV for holes and 0.1 for electrons, against a measured 1.2 and 2.8 (Supardan and colleagues, 2019)."], "quench_ps": 13.8, "partly_crystallised": false, "strongest_bragg_peak_of_the_cations": 0.188, "barriers_ev": {"electrons": 1.46, "holes": 1.121}, "r2scan_gap_at_one_k_point_ev": 2.431, "largest_force_left_ev_angstrom": 0.082, "structure_from_learned_potential": {"lattice_angstrom": [[9.567, 5.524, 0.0], [-9.567, 5.524, 0.0], [0.0, 0.0, 44.873]], "sites_fractional": [["Ga", 0.0061, 0.5048, 0.6255], ["Ga", 0.1688, 0.8367, 0.6243], ["Ga", 0.003, 0.0019, 0.6249], ["Ga", 0.1694, 0.3426, 0.6243], ["Ga", 0.338, 0.6702, 0.6263], ["Ga", 0.3385, 0.173, 0.6206], ["Ga", 0.5057, 0.5045, 0.624], ["Ga", 0.6699, 0.8345, 0.6256], ["Ga", 0.5037, 0.0012, 0.6233], ["Ga", 0.6711, 0.335, 0.6242], ["Ga", 0.8419, 0.6695, 0.6279], ["Ga", 0.8343, 0.1677, 0.6254], ["N", 0.1715, 0.6697, 0.6113], ["N", 0.3364, 0.0027, 0.6099], ["N", 0.1678, 0.173, 0.611], ["N", 0.3379, 0.5043, 0.6106], ["N", 0.5031, 0.8328, 0.6109], ["N", 0.5076, 0.3396, 0.6095], ["N", 0.6753, 0.6708, 0.6117], ["N", 0.8354, 0.0018, 0.6113], ["N", 0.6693, 0.1686, 0.6101], ["N", 0.8392, 0.5034, 0.6117], ["N", 0.0029, 0.8363, 0.6106], ["N", 0.0002, 0.3358, 0.6111], ["Ga", 0.1675, 0.6668, 0.5675], ["Ga", 0.3335, 0.9994, 0.5667], ["Ga", 0.1657, 0.1673, 0.5671], ["Ga", 0.334, 0.5008, 0.5672], ["Ga", 0.5003, 0.8325, 0.5673], ["Ga", 0.5018, 0.3349, 0.5665], ["Ga", 0.6688, 0.6677, 0.5679], ["Ga", 0.8333, 0.0001, 0.5676], ["Ga", 0.6672, 0.1671, 0.567], ["Ga", 0.8345, 0.5012, 0.5678], ["Ga", 0.9998, 0.8332, 0.5674], ["Ga", 0.9995, 0.3335, 0.5674], ["N", 0.0, 0.5, 0.5531], ["N", 0.1667, 0.8333, 0.5531], ["N", 0.0, 0.0, 0.5531], ["N", 0.1667, 0.3333, 0.5531], ["N", 0.3333, 0.6667, 0.5531], ["N", 0.3333, 0.1667, 0.5531], ["N", 0.5, 0.5, 0.5531], ["N", 0.6667, 0.8333, 0.5531], ["N", 0.5, 0.0, 0.5531], ["N", 0.6667, 0.3333, 0.5531], ["N", 0.8333, 0.6667, 0.5531], ["N", 0.8333, 0.1667, 0.5531], ["Ga", 0.0, 0.5, 0.5095], ["Ga", 0.1667, 0.8333, 0.5095], ["Ga", 0.0, 0.0, 0.5095], ["Ga", 0.1667, 0.3333, 0.5095], ["Ga", 0.3333, 0.6667, 0.5095], ["Ga", 0.3333, 0.1667, 0.5095], ["Ga", 0.5, 0.5, 0.5095], ["Ga", 0.6667, 0.8333, 0.5095], ["Ga", 0.5, 0.0, 0.5095], ["Ga", 0.6667, 0.3333, 0.5095], ["Ga", 0.8333, 0.6667, 0.5095], ["Ga", 0.8333, 0.1667, 0.5095], ["N", 0.1667, 0.6667, 0.4952], ["N", 0.3333, 1.0, 0.4952], ["N", 0.1667, 0.1667, 0.4952], ["N", 0.3333, 0.5, 0.4952], ["N", 0.5, 0.8333, 0.4952], ["N", 0.5, 0.3333, 0.4952], ["N", 0.6667, 0.6667, 0.4952], ["N", 0.8333, 1.0, 0.4952], ["N", 0.6667, 0.1667, 0.4952], ["N", 0.8333, 0.5, 0.4952], ["N", 0.0, 0.8333, 0.4952], ["N", 1.0, 0.3333, 0.4952], ["Ga", 0.1667, 0.6667, 0.4516], ["Ga", 0.3333, 1.0, 0.4516], ["Ga", 0.1667, 0.1667, 0.4516], ["Ga", 0.3333, 0.5, 0.4516], ["Ga", 0.5, 0.8333, 0.4516], ["Ga", 0.5, 0.3333, 0.4516], ["Ga", 0.6667, 0.6667, 0.4516], ["Ga", 0.8333, 1.0, 0.4516], ["Ga", 0.6667, 0.1667, 0.4516], ["Ga", 0.8333, 0.5, 0.4516], ["Ga", 0.0, 0.8333, 0.4516], ["Ga", 1.0, 0.3333, 0.4516], ["N", 0.0, 0.5, 0.4374], ["N", 0.1667, 0.8333, 0.4374], ["N", 0.0, 0.0, 0.4374], ["N", 0.1667, 0.3333, 0.4374], ["N", 0.3333, 0.6667, 0.4374], ["N", 0.3333, 0.1667, 0.4374], ["N", 0.5, 0.5, 0.4374], ["N", 0.6667, 0.8333, 0.4374], ["N", 0.5, 0.0, 0.4374], ["N", 0.6667, 0.3333, 0.4374], ["N", 0.8333, 0.6667, 0.4374], ["N", 0.8333, 0.1667, 0.4374], ["Ga", 0.0, 0.5, 0.3938], ["Ga", 0.1667, 0.8333, 0.3938], ["Ga", 0.0, 0.0, 0.3938], ["Ga", 0.1667, 0.3333, 0.3938], ["Ga", 0.3333, 0.6667, 0.3938], ["Ga", 0.3333, 0.1667, 0.3938], ["Ga", 0.5, 0.5, 0.3938], ["Ga", 0.6667, 0.8333, 0.3938], ["Ga", 0.5, 0.0, 0.3938], ["Ga", 0.6667, 0.3333, 0.3938], ["Ga", 0.8333, 0.6667, 0.3938], ["Ga", 0.8333, 0.1667, 0.3938], ["N", 0.1667, 0.6667, 0.3795], ["N", 0.3333, 1.0, 0.3795], ["N", 0.1667, 0.1667, 0.3795], ["N", 0.3333, 0.5, 0.3795], ["N", 0.5, 0.8333, 0.3795], ["N", 0.5, 0.3333, 0.3795], ["N", 0.6667, 0.6667, 0.3795], ["N", 0.8333, 1.0, 0.3795], ["N", 0.6667, 0.1667, 0.3795], ["N", 0.8333, 0.5, 0.3795], ["N", 0.0, 0.8333, 0.3795], ["N", 1.0, 0.3333, 0.3795], ["H", 0.3333, 1.0, 0.3568], ["H", 0.1667, 0.1667, 0.3568], ["H", 0.3333, 0.5, 0.3568], ["H", 0.5, 0.8333, 0.3568], ["H", 0.6667, 0.6667, 0.3568], ["H", 0.6667, 0.1667, 0.3568], ["H", 0.8333, 0.5, 0.3568], ["H", 0.0, 0.8333, 0.3568], ["H", 1.0, 0.3333, 0.3568], ["Ga", 0.9967, 0.4964, 0.0022], ["Ga", 0.1617, 0.8304, 0.9987], ["Ga", 0.9966, 0.0013, 0.0002], ["Ga", 0.165, 0.3346, 0.0021], ["Ga", 0.3285, 0.6641, 0.999], ["Ga", 0.3257, 0.1599, 0.9992], ["Ga", 0.4923, 0.4954, 0.0036], ["Ga", 0.6604, 0.8322, 0.0002], ["Ga", 0.4946, 0.9988, 0.9991], ["Ga", 0.6644, 0.3331, 0.0003], ["Ga", 0.8299, 0.6646, 0.0014], ["Ga", 0.8314, 0.1665, 0.9995], ["N", 0.1633, 0.6669, 0.0141], ["N", 0.3275, 0.9954, 0.0136], ["N", 0.1642, 0.1653, 0.0145], ["N", 0.3294, 0.5013, 0.0159], ["N", 0.4941, 0.8323, 0.0138], ["N", 0.4944, 0.327, 0.0143], ["N", 0.6621, 0.6657, 0.0145], ["N", 0.8285, 0.9985, 0.0139], ["N", 0.6634, 0.1649, 0.0134], ["N", 0.8295, 0.4985, 0.015], ["N", 0.9982, 0.834, 0.0137], ["N", 0.9954, 0.3291, 0.0154], ["Ga", 0.167, 0.6674, 0.0577], ["Ga", 0.3327, 0.9992, 0.0575], ["Ga", 0.1669, 0.1664, 0.058], ["Ga", 0.3326, 0.5008, 0.0587], ["Ga", 0.499, 0.8331, 0.0575], ["Ga", 0.4992, 0.3317, 0.058], ["Ga", 0.6665, 0.6673, 0.0582], ["Ga", 0.8328, 0.0, 0.0577], ["Ga", 0.6664, 0.1662, 0.0574], ["Ga", 0.8327, 0.4997, 0.0583], ["Ga", 0.0007, 0.8338, 0.0577], ["Ga", 0.9992, 0.3323, 0.0585], ["N", 0.0, 0.5, 0.0721], ["N", 0.1667, 0.8333, 0.0721], ["N", 0.0, 0.0, 0.0721], ["N", 0.1667, 0.3333, 0.0721], ["N", 0.3333, 0.6667, 0.0721], ["N", 0.3333, 0.1667, 0.0721], ["N", 0.5, 0.5, 0.0721], ["N", 0.6667, 0.8333, 0.0721], ["N", 0.5, 0.0, 0.0721], ["N", 0.6667, 0.3333, 0.0721], ["N", 0.8333, 0.6667, 0.0721], ["N", 0.8333, 0.1667, 0.0721], ["Ga", 0.0, 0.5, 0.1158], ["Ga", 0.1667, 0.8333, 0.1158], ["Ga", 0.0, 0.0, 0.1158], ["Ga", 0.1667, 0.3333, 0.1158], ["Ga", 0.3333, 0.6667, 0.1158], ["Ga", 0.3333, 0.1667, 0.1158], ["Ga", 0.5, 0.5, 0.1158], ["Ga", 0.6667, 0.8333, 0.1158], ["Ga", 0.5, 0.0, 0.1158], ["Ga", 0.6667, 0.3333, 0.1158], ["Ga", 0.8333, 0.6667, 0.1158], ["Ga", 0.8333, 0.1667, 0.1158], ["N", 0.1667, 0.6667, 0.13], ["N", 0.3333, 1.0, 0.13], ["N", 0.1667, 0.1667, 0.13], ["N", 0.3333, 0.5, 0.13], ["N", 0.5, 0.8333, 0.13], ["N", 0.5, 0.3333, 0.13], ["N", 0.6667, 0.6667, 0.13], ["N", 0.8333, 1.0, 0.13], ["N", 0.6667, 0.1667, 0.13], ["N", 0.8333, 0.5, 0.13], ["N", 0.0, 0.8333, 0.13], ["N", 1.0, 0.3333, 0.13], ["Ga", 0.1667, 0.6667, 0.1736], ["Ga", 0.3333, 1.0, 0.1736], ["Ga", 0.1667, 0.1667, 0.1736], ["Ga", 0.3333, 0.5, 0.1736], ["Ga", 0.5, 0.8333, 0.1736], ["Ga", 0.5, 0.3333, 0.1736], ["Ga", 0.6667, 0.6667, 0.1736], ["Ga", 0.8333, 1.0, 0.1736], ["Ga", 0.6667, 0.1667, 0.1736], ["Ga", 0.8333, 0.5, 0.1736], ["Ga", 0.0, 0.8333, 0.1736], ["Ga", 1.0, 0.3333, 0.1736], ["N", 0.0, 0.5, 0.1879], ["N", 0.1667, 0.8333, 0.1879], ["N", 0.0, 0.0, 0.1879], ["N", 0.1667, 0.3333, 0.1879], ["N", 0.3333, 0.6667, 0.1879], ["N", 0.3333, 0.1667, 0.1879], ["N", 0.5, 0.5, 0.1879], ["N", 0.6667, 0.8333, 0.1879], ["N", 0.5, 0.0, 0.1879], ["N", 0.6667, 0.3333, 0.1879], ["N", 0.8333, 0.6667, 0.1879], ["N", 0.8333, 0.1667, 0.1879], ["Ga", 0.0, 0.5, 0.2315], ["Ga", 0.1667, 0.8333, 0.2315], ["Ga", 0.0, 0.0, 0.2315], ["Ga", 0.1667, 0.3333, 0.2315], ["Ga", 0.3333, 0.6667, 0.2315], ["Ga", 0.3333, 0.1667, 0.2315], ["Ga", 0.5, 0.5, 0.2315], ["Ga", 0.6667, 0.8333, 0.2315], ["Ga", 0.5, 0.0, 0.2315], ["Ga", 0.6667, 0.3333, 0.2315], ["Ga", 0.8333, 0.6667, 0.2315], ["Ga", 0.8333, 0.1667, 0.2315], ["N", 0.1667, 0.6667, 0.2458], ["N", 0.3333, 1.0, 0.2458], ["N", 0.1667, 0.1667, 0.2458], ["N", 0.3333, 0.5, 0.2458], ["N", 0.5, 0.8333, 0.2458], ["N", 0.5, 0.3333, 0.2458], ["N", 0.6667, 0.6667, 0.2458], ["N", 0.8333, 1.0, 0.2458], ["N", 0.6667, 0.1667, 0.2458], ["N", 0.8333, 0.5, 0.2458], ["N", 0.0, 0.8333, 0.2458], ["N", 1.0, 0.3333, 0.2458], ["H", 0.3333, 1.0, 0.2685], ["H", 0.1667, 0.1667, 0.2685], ["H", 0.3333, 0.5, 0.2685], ["H", 0.5, 0.8333, 0.2685], ["H", 0.6667, 0.6667, 0.2685], ["H", 0.6667, 0.1667, 0.2685], ["H", 0.8333, 0.5, 0.2685], ["H", 0.0, 0.8333, 0.2685], ["H", 1.0, 0.3333, 0.2685], ["O", 0.8763, 0.684, 0.6683], ["Lu", 0.3497, 0.6229, 0.7577], ["O", 0.7537, 0.3671, 0.7733], ["Lu", 0.5054, 0.6534, 0.6951], ["O", 0.9617, 0.6034, 0.7917], ["O", 0.3253, 0.2057, 0.8454], ["Lu", 0.8515, 0.8364, 0.6927], ["Lu", 0.6517, 0.6587, 0.9388], ["O", 0.5009, 0.9902, 0.6642], ["Lu", 0.8426, 0.3444, 0.6918], ["Lu", 0.6621, 0.0058, 0.6925], ["O", 0.9956, 0.0108, 0.9586], ["Lu", 0.6484, 0.9945, 0.9332], ["Lu", 0.7852, 0.5939, 0.75], ["O", 0.832, 0.1682, 0.9572], ["O", 0.787, 0.7898, 0.9066], ["O", 0.4528, 0.1512, 0.77], ["Lu", 0.3219, 0.4794, 0.9322], ["Lu", 0.4958, 0.4026, 0.8637], ["Lu", 0.7557, 0.8129, 0.8612], ["O", 0.3467, 0.1876, 0.6616], ["O", 0.9156, 0.0762, 0.8922], ["O", 0.1771, 0.5247, 0.7868], ["Al", 0.8859, 0.2097, 0.8781], ["O", 0.4852, 0.9261, 0.8971], ["Lu", 0.1228, 0.1306, 0.8687], ["O", 0.4901, 0.0014, 0.9573], ["O", 0.6745, 0.3366, 0.6658], ["O", 0.518, 0.7304, 0.7951], ["Lu", 0.4899, 0.3151, 0.9368], ["O", 0.2662, 0.8976, 0.725], ["Lu", 0.5785, 0.1189, 0.8683], ["O", 0.2898, 0.6109, 0.9006], ["Al", 0.6117, 0.2609, 0.7512], ["O", 0.7119, 0.4137, 0.857], ["O", 0.5067, 0.8129, 0.729], ["O", 0.7356, 0.1733, 0.9025], ["O", 0.5866, 0.3952, 0.7351], ["O", 0.7795, 0.7257, 0.7834], ["O", 0.1697, 0.8777, 0.8378], ["O", 0.1653, 0.3617, 0.6667], ["O", 0.9009, 0.0258, 0.7737], ["O", 0.6666, 0.3424, 0.9585], ["O", 0.1183, 0.9645, 0.8976], ["Lu", 0.0229, 0.1885, 0.9333], ["Lu", 0.1736, 0.7038, 0.8112], ["Al", 0.1001, 0.8326, 0.8727], ["O", 0.3339, 0.6499, 0.6678], ["Lu", 0.9715, 0.844, 0.9337], ["O", 0.6504, 0.9126, 0.8413], ["Lu", 0.4571, 0.9618, 0.7523], ["O", 0.8927, 0.5162, 0.7224], ["Al", 0.351, 0.7727, 0.881], ["O", 0.2086, 0.7928, 0.8949], ["O", 0.0926, 0.1519, 0.7285], ["O", 0.9933, 0.484, 0.9618], ["O", 0.4671, 0.1845, 0.8996], ["O", 0.7859, 0.2068, 0.846], ["O", 0.6078, 0.1474, 0.7214], ["O", 0.1654, 0.5721, 0.7213], ["Lu", 0.1738, 0.3313, 0.8046], ["Lu", 0.1712, 0.1921, 0.6856], ["O", 0.3963, 0.4715, 0.7845], ["O", 0.2128, 0.2968, 0.9018], ["Lu", 0.987, 0.4464, 0.7575], ["O", 0.0278, 0.5087, 0.6682], ["O", 0.479, 0.4827, 0.9624], ["O", 0.3532, 0.815, 0.7851], ["O", 0.1701, 0.3396, 0.9615], ["Al", 0.8787, 0.5478, 0.871], ["O", 0.0086, 0.5267, 0.849], ["Lu", 0.1642, 0.4682, 0.8663], ["O", 0.3081, 0.6445, 0.9583], ["Lu", 0.0619, 0.7021, 0.7003], ["O", 0.6679, 0.8329, 0.6676], ["O", 0.9371, 0.962, 0.8358], ["O", 0.3291, 0.7177, 0.8442], ["Lu", 0.3169, 0.0673, 0.8111], ["O", 0.638, 0.9952, 0.7835], ["O", 0.9767, 0.8086, 0.7264], ["Al", 0.1832, 0.5141, 0.685], ["O", 0.9214, 0.72, 0.8602], ["O", 0.0111, 0.011, 0.6662], ["O", 0.6821, 0.6867, 0.7236], ["O", 0.6038, 0.6071, 0.8421], ["O", 0.2198, 0.1821, 0.783], ["Lu", 0.1374, 0.6381, 0.9335], ["O", 0.3249, 0.1423, 0.9575], ["Lu", 0.3322, 0.9918, 0.9267], ["Lu", 0.5201, 0.351, 0.6887], ["O", 0.918, 0.2692, 0.7286], ["O", 0.4711, 0.0167, 0.8289], ["O", 0.6443, 0.8278, 0.9585], ["O", 0.3599, 0.4777, 0.7226], ["O", 0.9213, 0.5622, 0.9087], ["Lu", 0.6978, 0.8423, 0.7607], ["O", 0.8185, 0.168, 0.6663], ["O", 0.1519, 0.8235, 0.9551], ["O", 0.0012, 0.3563, 0.9017], ["O", 0.803, 0.9779, 0.7202], ["O", 0.5141, 0.4865, 0.9071], ["Lu", 0.8344, 0.3592, 0.932], ["O", 0.9488, 0.2917, 0.7937], ["O", 0.5142, 0.5076, 0.6651], ["O", 0.3269, 0.4611, 0.8401], ["O", 0.1804, 0.8458, 0.6651], ["O", 0.8241, 0.6748, 0.9605], ["O", 0.0468, 0.2566, 0.8466], ["Al", 0.4709, 0.5823, 0.8169], ["Lu", 0.371, 0.3228, 0.7517], ["Lu", 0.8379, 0.3862, 0.8175], ["O", 0.1446, 0.899, 0.7848], ["Lu", 0.9596, 0.8076, 0.8099], ["O", 0.3291, 0.1742, 0.7149], ["Lu", 0.1503, 0.9973, 0.7457], ["Al", 0.9305, 0.1235, 0.7404], ["Lu", 0.3481, 0.0138, 0.6856], ["Lu", 0.833, 0.0792, 0.814], ["Al", 0.5123, 0.8832, 0.8135]]}, "structure_after_r2scan": {"lattice_angstrom": [[9.567, 5.524, 0.0], [-9.567, 5.524, 0.0], [0.0, 0.0, 44.873]], "sites_fractional": [["Ga", 0.0064, 0.5047, 0.6258], ["Ga", 0.169, 0.8365, 0.6247], ["Ga", 0.0029, 0.0014, 0.6251], ["Ga", 0.1697, 0.3418, 0.6245], ["Ga", 0.3378, 0.6696, 0.6263], ["Ga", 0.3388, 0.1724, 0.621], ["Ga", 0.506, 0.5046, 0.624], ["Ga", 0.6699, 0.8341, 0.6257], ["Ga", 0.504, 0.0006, 0.6235], ["Ga", 0.6713, 0.3347, 0.6246], ["Ga", 0.8423, 0.669, 0.6279], ["Ga", 0.8346, 0.1678, 0.6257], ["N", 0.1716, 0.6696, 0.6113], ["N", 0.3369, 0.0024, 0.61], ["N", 0.1682, 0.1726, 0.611], ["N", 0.3379, 0.5039, 0.6106], ["N", 0.5032, 0.8324, 0.6109], ["N", 0.5079, 0.3394, 0.6097], ["N", 0.6756, 0.6707, 0.6116], ["N", 0.8355, 0.0018, 0.6114], ["N", 0.6695, 0.1684, 0.6102], ["N", 0.8395, 0.5026, 0.6117], ["N", 0.0036, 0.8365, 0.6106], ["N", 0.001, 0.3359, 0.6111], ["Ga", 0.1674, 0.6669, 0.5677], ["Ga", 0.3335, 0.9994, 0.5669], ["Ga", 0.1658, 0.1674, 0.5673], ["Ga", 0.334, 0.5008, 0.5674], ["Ga", 0.5003, 0.8325, 0.5675], ["Ga", 0.502, 0.335, 0.5667], ["Ga", 0.6689, 0.6678, 0.568], ["Ga", 0.8333, 0.0002, 0.5678], ["Ga", 0.6672, 0.1671, 0.5672], ["Ga", 0.8345, 0.5011, 0.568], ["Ga", 0.9999, 0.8333, 0.5676], ["Ga", 0.9996, 0.3336, 0.5676], ["N", 0.0, 0.5, 0.5531], ["N", 0.1667, 0.8333, 0.5531], ["N", 0.0, 0.0, 0.5531], ["N", 0.1667, 0.3333, 0.5531], ["N", 0.3333, 0.6667, 0.5531], ["N", 0.3333, 0.1667, 0.5531], ["N", 0.5, 0.5, 0.5531], ["N", 0.6667, 0.8333, 0.5531], ["N", 0.5, 0.0, 0.5531], ["N", 0.6667, 0.3333, 0.5531], ["N", 0.8333, 0.6667, 0.5531], ["N", 0.8333, 0.1667, 0.5531], ["Ga", 0.0, 0.5, 0.5095], ["Ga", 0.1667, 0.8333, 0.5095], ["Ga", 0.0, 0.0, 0.5095], ["Ga", 0.1667, 0.3333, 0.5095], ["Ga", 0.3333, 0.6667, 0.5095], ["Ga", 0.3333, 0.1667, 0.5095], ["Ga", 0.5, 0.5, 0.5095], ["Ga", 0.6667, 0.8333, 0.5095], ["Ga", 0.5, 0.0, 0.5095], ["Ga", 0.6667, 0.3333, 0.5095], ["Ga", 0.8333, 0.6667, 0.5095], ["Ga", 0.8333, 0.1667, 0.5095], ["N", 0.1667, 0.6667, 0.4952], ["N", 0.3333, 1.0, 0.4952], ["N", 0.1667, 0.1667, 0.4952], ["N", 0.3333, 0.5, 0.4952], ["N", 0.5, 0.8333, 0.4952], ["N", 0.5, 0.3333, 0.4952], ["N", 0.6667, 0.6667, 0.4952], ["N", 0.8333, 1.0, 0.4952], ["N", 0.6667, 0.1667, 0.4952], ["N", 0.8333, 0.5, 0.4952], ["N", 0.0, 0.8333, 0.4952], ["N", 1.0, 0.3333, 0.4952], ["Ga", 0.1667, 0.6667, 0.4516], ["Ga", 0.3333, 1.0, 0.4516], ["Ga", 0.1667, 0.1667, 0.4516], ["Ga", 0.3333, 0.5, 0.4516], ["Ga", 0.5, 0.8333, 0.4516], ["Ga", 0.5, 0.3333, 0.4516], ["Ga", 0.6667, 0.6667, 0.4516], ["Ga", 0.8333, 1.0, 0.4516], ["Ga", 0.6667, 0.1667, 0.4516], ["Ga", 0.8333, 0.5, 0.4516], ["Ga", 0.0, 0.8333, 0.4516], ["Ga", 1.0, 0.3333, 0.4516], ["N", 0.0, 0.5, 0.4374], ["N", 0.1667, 0.8333, 0.4374], ["N", 0.0, 0.0, 0.4374], ["N", 0.1667, 0.3333, 0.4374], ["N", 0.3333, 0.6667, 0.4374], ["N", 0.3333, 0.1667, 0.4374], ["N", 0.5, 0.5, 0.4374], ["N", 0.6667, 0.8333, 0.4374], ["N", 0.5, 0.0, 0.4374], ["N", 0.6667, 0.3333, 0.4374], ["N", 0.8333, 0.6667, 0.4374], ["N", 0.8333, 0.1667, 0.4374], ["Ga", 0.0, 0.5, 0.3938], ["Ga", 0.1667, 0.8333, 0.3938], ["Ga", 0.0, 0.0, 0.3938], ["Ga", 0.1667, 0.3333, 0.3938], ["Ga", 0.3333, 0.6667, 0.3938], ["Ga", 0.3333, 0.1667, 0.3938], ["Ga", 0.5, 0.5, 0.3938], ["Ga", 0.6667, 0.8333, 0.3938], ["Ga", 0.5, 0.0, 0.3938], ["Ga", 0.6667, 0.3333, 0.3938], ["Ga", 0.8333, 0.6667, 0.3938], ["Ga", 0.8333, 0.1667, 0.3938], ["N", 0.1667, 0.6667, 0.3795], ["N", 0.3333, 1.0, 0.3795], ["N", 0.1667, 0.1667, 0.3795], ["N", 0.3333, 0.5, 0.3795], ["N", 0.5, 0.8333, 0.3795], ["N", 0.5, 0.3333, 0.3795], ["N", 0.6667, 0.6667, 0.3795], ["N", 0.8333, 1.0, 0.3795], ["N", 0.6667, 0.1667, 0.3795], ["N", 0.8333, 0.5, 0.3795], ["N", 0.0, 0.8333, 0.3795], ["N", 1.0, 0.3333, 0.3795], ["H", 0.3333, 1.0, 0.3568], ["H", 0.1667, 0.1667, 0.3568], ["H", 0.3333, 0.5, 0.3568], ["H", 0.5, 0.8333, 0.3568], ["H", 0.6667, 0.6667, 0.3568], ["H", 0.6667, 0.1667, 0.3568], ["H", 0.8333, 0.5, 0.3568], ["H", 0.0, 0.8333, 0.3568], ["H", 1.0, 0.3333, 0.3568], ["Ga", 0.9969, 0.4953, 0.0021], ["Ga", 0.1621, 0.8293, 0.9985], ["Ga", 0.9964, 0.9994, 0.0], ["Ga", 0.1645, 0.3327, 0.0018], ["Ga", 0.3284, 0.6624, 0.9989], ["Ga", 0.3257, 0.1587, 0.9991], ["Ga", 0.4918, 0.494, 0.0036], ["Ga", 0.6603, 0.8313, 0.0003], ["Ga", 0.4947, 0.9977, 0.9988], ["Ga", 0.6646, 0.3318, 0.0005], ["Ga", 0.8295, 0.6632, 0.0015], ["Ga", 0.8312, 0.165, 0.9993], ["N", 0.1635, 0.6659, 0.0141], ["N", 0.3278, 0.9943, 0.0136], ["N", 0.164, 0.1637, 0.0144], ["N", 0.3286, 0.4994, 0.0159], ["N", 0.4938, 0.8311, 0.0138], ["N", 0.4945, 0.3259, 0.0144], ["N", 0.6618, 0.6645, 0.0147], ["N", 0.8289, 0.9974, 0.014], ["N", 0.6635, 0.1636, 0.0136], ["N", 0.8299, 0.4975, 0.0151], ["N", 0.9983, 0.8326, 0.0138], ["N", 0.9955, 0.328, 0.0153], ["Ga", 0.167, 0.6674, 0.0575], ["Ga", 0.3327, 0.999, 0.0573], ["Ga", 0.1668, 0.1663, 0.0578], ["Ga", 0.3323, 0.5005, 0.0586], ["Ga", 0.4987, 0.833, 0.0573], ["Ga", 0.4991, 0.3315, 0.0579], ["Ga", 0.6664, 0.6671, 0.0581], ["Ga", 0.8329, 0.0, 0.0576], ["Ga", 0.6664, 0.1659, 0.0573], ["Ga", 0.8328, 0.4996, 0.0582], ["Ga", 0.0007, 0.8338, 0.0575], ["Ga", 0.9992, 0.3321, 0.0583], ["N", 0.0, 0.5, 0.0721], ["N", 0.1667, 0.8333, 0.0721], ["N", 0.0, 0.0, 0.0721], ["N", 0.1667, 0.3333, 0.0721], ["N", 0.3333, 0.6667, 0.0721], ["N", 0.3333, 0.1667, 0.0721], ["N", 0.5, 0.5, 0.0721], ["N", 0.6667, 0.8333, 0.0721], ["N", 0.5, 0.0, 0.0721], ["N", 0.6667, 0.3333, 0.0721], ["N", 0.8333, 0.6667, 0.0721], ["N", 0.8333, 0.1667, 0.0721], ["Ga", 0.0, 0.5, 0.1158], ["Ga", 0.1667, 0.8333, 0.1158], ["Ga", 0.0, 0.0, 0.1158], ["Ga", 0.1667, 0.3333, 0.1158], ["Ga", 0.3333, 0.6667, 0.1158], ["Ga", 0.3333, 0.1667, 0.1158], ["Ga", 0.5, 0.5, 0.1158], ["Ga", 0.6667, 0.8333, 0.1158], ["Ga", 0.5, 0.0, 0.1158], ["Ga", 0.6667, 0.3333, 0.1158], ["Ga", 0.8333, 0.6667, 0.1158], ["Ga", 0.8333, 0.1667, 0.1158], ["N", 0.1667, 0.6667, 0.13], ["N", 0.3333, 1.0, 0.13], ["N", 0.1667, 0.1667, 0.13], ["N", 0.3333, 0.5, 0.13], ["N", 0.5, 0.8333, 0.13], ["N", 0.5, 0.3333, 0.13], ["N", 0.6667, 0.6667, 0.13], ["N", 0.8333, 1.0, 0.13], ["N", 0.6667, 0.1667, 0.13], ["N", 0.8333, 0.5, 0.13], ["N", 0.0, 0.8333, 0.13], ["N", 1.0, 0.3333, 0.13], ["Ga", 0.1667, 0.6667, 0.1736], ["Ga", 0.3333, 1.0, 0.1736], ["Ga", 0.1667, 0.1667, 0.1736], ["Ga", 0.3333, 0.5, 0.1736], ["Ga", 0.5, 0.8333, 0.1736], ["Ga", 0.5, 0.3333, 0.1736], ["Ga", 0.6667, 0.6667, 0.1736], ["Ga", 0.8333, 1.0, 0.1736], ["Ga", 0.6667, 0.1667, 0.1736], ["Ga", 0.8333, 0.5, 0.1736], ["Ga", 0.0, 0.8333, 0.1736], ["Ga", 1.0, 0.3333, 0.1736], ["N", 0.0, 0.5, 0.1879], ["N", 0.1667, 0.8333, 0.1879], ["N", 0.0, 0.0, 0.1879], ["N", 0.1667, 0.3333, 0.1879], ["N", 0.3333, 0.6667, 0.1879], ["N", 0.3333, 0.1667, 0.1879], ["N", 0.5, 0.5, 0.1879], ["N", 0.6667, 0.8333, 0.1879], ["N", 0.5, 0.0, 0.1879], ["N", 0.6667, 0.3333, 0.1879], ["N", 0.8333, 0.6667, 0.1879], ["N", 0.8333, 0.1667, 0.1879], ["Ga", 0.0, 0.5, 0.2315], ["Ga", 0.1667, 0.8333, 0.2315], ["Ga", 0.0, 0.0, 0.2315], ["Ga", 0.1667, 0.3333, 0.2315], ["Ga", 0.3333, 0.6667, 0.2315], ["Ga", 0.3333, 0.1667, 0.2315], ["Ga", 0.5, 0.5, 0.2315], ["Ga", 0.6667, 0.8333, 0.2315], ["Ga", 0.5, 0.0, 0.2315], ["Ga", 0.6667, 0.3333, 0.2315], ["Ga", 0.8333, 0.6667, 0.2315], ["Ga", 0.8333, 0.1667, 0.2315], ["N", 0.1667, 0.6667, 0.2458], ["N", 0.3333, 1.0, 0.2458], ["N", 0.1667, 0.1667, 0.2458], ["N", 0.3333, 0.5, 0.2458], ["N", 0.5, 0.8333, 0.2458], ["N", 0.5, 0.3333, 0.2458], ["N", 0.6667, 0.6667, 0.2458], ["N", 0.8333, 1.0, 0.2458], ["N", 0.6667, 0.1667, 0.2458], ["N", 0.8333, 0.5, 0.2458], ["N", 0.0, 0.8333, 0.2458], ["N", 1.0, 0.3333, 0.2458], ["H", 0.3333, 1.0, 0.2685], ["H", 0.1667, 0.1667, 0.2685], ["H", 0.3333, 0.5, 0.2685], ["H", 0.5, 0.8333, 0.2685], ["H", 0.6667, 0.6667, 0.2685], ["H", 0.6667, 0.1667, 0.2685], ["H", 0.8333, 0.5, 0.2685], ["H", 0.0, 0.8333, 0.2685], ["H", 1.0, 0.3333, 0.2685], ["O", 0.8762, 0.6821, 0.668], ["Lu", 0.3486, 0.6179, 0.7579], ["O", 0.7526, 0.3632, 0.7733], ["Lu", 0.5048, 0.6531, 0.6952], ["O", 0.9605, 0.5968, 0.7933], ["O", 0.3205, 0.1975, 0.8459], ["Lu", 0.8514, 0.8332, 0.6927], ["Lu", 0.6503, 0.6567, 0.939], ["O", 0.5031, 0.9902, 0.6642], ["Lu", 0.843, 0.3456, 0.6921], ["Lu", 0.6647, 0.0067, 0.6929], ["O", 0.9947, 0.0047, 0.9587], ["Lu", 0.647, 0.99, 0.9324], ["Lu", 0.7811, 0.5897, 0.7493], ["O", 0.8313, 0.1645, 0.9573], ["O", 0.7851, 0.784, 0.9068], ["O", 0.4526, 0.1461, 0.7703], ["Lu", 0.3197, 0.475, 0.9318], ["Lu", 0.4867, 0.3967, 0.8641], ["Lu", 0.7547, 0.8055, 0.8611], ["O", 0.3472, 0.1861, 0.6617], ["O", 0.9082, 0.0675, 0.8927], ["O", 0.1761, 0.5203, 0.7866], ["Al", 0.8801, 0.2011, 0.8783], ["O", 0.4817, 0.9261, 0.8973], ["Lu", 0.1175, 0.1204, 0.8679], ["O", 0.4907, 0.9986, 0.9573], ["O", 0.6737, 0.336, 0.666], ["O", 0.5159, 0.7248, 0.7952], ["Lu", 0.4908, 0.3135, 0.9371], ["O", 0.2648, 0.8928, 0.7252], ["Lu", 0.5771, 0.1246, 0.868], ["O", 0.2905, 0.6097, 0.9], ["Al", 0.6103, 0.2563, 0.7513], ["O", 0.7084, 0.4047, 0.8584], ["O", 0.5077, 0.81, 0.7291], ["O", 0.7315, 0.1703, 0.9027], ["O", 0.5849, 0.3905, 0.7353], ["O", 0.7773, 0.7206, 0.7831], ["O", 0.17, 0.8709, 0.8378], ["O", 0.1664, 0.3599, 0.6667], ["O", 0.8995, 0.0229, 0.7738], ["O", 0.6666, 0.3388, 0.9591], ["O", 0.1157, 0.958, 0.8974], ["Lu", 0.0206, 0.1818, 0.9329], ["Lu", 0.1739, 0.6972, 0.8115], ["Al", 0.0985, 0.8265, 0.8723], ["O", 0.3329, 0.6484, 0.6676], ["Lu", 0.9706, 0.8383, 0.9332], ["O", 0.6504, 0.9054, 0.8418], ["Lu", 0.4584, 0.9567, 0.753], ["O", 0.8949, 0.5167, 0.7227], ["Al", 0.3522, 0.7718, 0.8802], ["O", 0.2082, 0.7886, 0.8945], ["O", 0.0951, 0.1543, 0.7293], ["O", 0.9935, 0.4826, 0.9618], ["O", 0.4633, 0.1837, 0.9001], ["O", 0.7835, 0.2015, 0.8463], ["O", 0.6076, 0.1444, 0.7214], ["O", 0.1658, 0.5682, 0.7213], ["Lu", 0.1687, 0.3244, 0.8044], ["Lu", 0.1705, 0.1897, 0.6861], ["O", 0.393, 0.4666, 0.7847], ["O", 0.2083, 0.2944, 0.9006], ["Lu", 0.9864, 0.4437, 0.7578], ["O", 0.0287, 0.5078, 0.6682], ["O", 0.4771, 0.4804, 0.9628], ["O", 0.3498, 0.8093, 0.7849], ["O", 0.1683, 0.3333, 0.9613], ["Al", 0.8776, 0.5411, 0.8713], ["O", 0.0096, 0.5199, 0.8501], ["Lu", 0.1589, 0.4532, 0.8677], ["O", 0.3064, 0.6394, 0.9584], ["Lu", 0.0679, 0.7031, 0.7011], ["O", 0.668, 0.832, 0.6676], ["O", 0.9358, 0.9546, 0.8361], ["O", 0.3468, 0.7299, 0.8428], ["Lu", 0.3147, 0.0621, 0.811], ["O", 0.6345, 0.9871, 0.7845], ["O", 0.9761, 0.8065, 0.7263], ["Al", 0.1836, 0.5117, 0.685], ["O", 0.9198, 0.7126, 0.8602], ["O", 0.0102, 0.01, 0.6663], ["O", 0.6809, 0.6832, 0.7231], ["O", 0.6001, 0.5991, 0.8423], ["O", 0.2201, 0.1776, 0.7836], ["Lu", 0.138, 0.6363, 0.9332], ["O", 0.3264, 0.1405, 0.9578], ["Lu", 0.333, 0.9894, 0.926], ["Lu", 0.5188, 0.3508, 0.6888], ["O", 0.9144, 0.2654, 0.7289], ["O", 0.4723, 0.0162, 0.8293], ["O", 0.6449, 0.8264, 0.959], ["O", 0.3609, 0.4747, 0.7222], ["O", 0.9212, 0.5592, 0.9092], ["Lu", 0.6967, 0.8389, 0.7609], ["O", 0.8203, 0.1694, 0.6664], ["O", 0.1526, 0.8211, 0.9553], ["O", 0.9961, 0.3472, 0.9024], ["O", 0.805, 0.9759, 0.7202], ["O", 0.5098, 0.4839, 0.9075], ["Lu", 0.8342, 0.3557, 0.9321], ["O", 0.9468, 0.2884, 0.7943], ["O", 0.5137, 0.507, 0.6649], ["O", 0.3234, 0.4563, 0.8402], ["O", 0.1818, 0.8461, 0.6653], ["O", 0.8223, 0.6717, 0.9608], ["O", 0.0416, 0.2471, 0.8468], ["Al", 0.4684, 0.5771, 0.817], ["Lu", 0.3685, 0.3184, 0.7518], ["Lu", 0.8372, 0.3821, 0.8175], ["O", 0.1418, 0.8939, 0.7848], ["Lu", 0.9565, 0.7983, 0.8095], ["O", 0.328, 0.1698, 0.7152], ["Lu", 0.1488, 0.9929, 0.7458], ["Al", 0.9306, 0.1215, 0.7407], ["Lu", 0.3503, 0.0126, 0.6863], ["Lu", 0.828, 0.0716, 0.8142], ["Al", 0.5055, 0.8732, 0.8153]]}, "definitions": "The barrier for holes is the channel's valence edge less the insulator's, and that for electrons is the insulator's conduction edge less the channel's. By our own rule, the glass's valence edge passes over one filled level for every 20 anions, which in oxides usually puts it 0.2 to 0.7 eV under the highest, and with nitrogen can put it further. Its conduction edge passes over up to as many empty levels that are spread over fewer than ten atoms.", "run_times": ["r²SCAN and HSE06 on the channel's crystal (4 atoms): 11 s on 16 vCPUs (Intel Xeon).", "melt, quench and vibrations of the glass with PET-MAD, 6 runs (100 atoms): 1,781 to 4,640 s each on 4 vCPUs (AMD EPYC).", "r²SCAN relaxation of the glass in the DFT code, 6 runs (100 atoms): 194 to 373 s each on 16 vCPUs (Intel Xeon).", "levels of the glass in the DFT code, once with HSE06 and twice with dielectric-dependent PBE0, 6 runs (100 atoms): 398 to 687 s each on 16 vCPUs (AMD EPYC, Intel Xeon).", "melt and quench of the insulator on the channel with PET-MAD, 10 runs (287 atoms): 598 to 5,746 s each on 16 vCPUs (AMD EPYC, Intel Xeon).", "r²SCAN relaxation of the stack in the DFT code, 10 runs (377 atoms): 467 to 1,659 s each on 16 vCPUs (AMD EPYC, Intel Xeon)."]}